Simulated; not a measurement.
{"title": "Selective deposition: a molecule's loss from a full layer of Si(nPr)(OMe)₃ [trimethoxy(propyl)silane] on amorphous HfO₂ with 6.7 OH per nm², by H₂O [water]", "notation": "A star marks what is bound to the surface. Where an atom or a bond is called the face's, it may be the layer's.", "scope": "Only a few sorts of loss were searched, and “the by-product” is whatever leaves the layer. No other isomer of what leaves was searched.", "series": [{"series": "Selective deposition: a molecule's loss from a layer of Si(nPr)(OMe)₃ [trimethoxy(propyl)silane] on each surface, by H₂O [water]", "what_changes": "the surface"}, {"series": "Selective deposition: a molecule's loss from a layer of each inhibitor on amorphous HfO₂ with 6.7 OH per nm², by H₂O [water]", "what_changes": "the inhibitor"}, {"series": "Selective deposition: a molecule's loss from a layer of Si(nPr)(OMe)₃ [trimethoxy(propyl)silane] on amorphous HfO₂ with 6.7 OH per nm², by each co-reactant", "what_changes": "the co-reactant"}], "method": {"slab": "The slab was cut from a glass that the learned potential PET-MAD-S 1.6 quenched from the melt, and that r²SCAN+rVV10 relaxed to zero stress. Its lower part is held, and carries three split water molecules. That potential placed the water, and annealed the slab, and r²SCAN+rVV10 then chose among several forms. It carries a layer of SiC₅H₁₃O₂ from Si(nPr)(OMe)₃, held by Si–O bonds, in place of some of the face's H (Si(nPr)(OMe)₃ + H* → SiC₅H₁₃O₂* + CH₄O), with 3 in the cell, or 2.5 per nm². Learned potentials proposed that packing, and it's full by our own criterion. For each sort of loss up to three molecules were tried, from the half that the potential finds better held (or the nearest pairs, for a disulfide), and the easiest is given. A weaker one may go sooner, and the last ones later. For this record DFT relaxed all but the 49 held atoms of the slab's 165 (Hf₂₈Si₃C₁₅H₅₀O₆₉), in a periodic cell of 11.05 by 10.82 Å at 92° (1.19 nm²) that is 32.5 Å high.", "dft": "Plane-wave PAW DFT, with a cutoff of 540 eV (around which the plane waves fade out), the Γ point alone, Gaussian smearing of 0.01 eV and a dipole correction. Each gas is one molecule in a box, at the same cutoff. Structures were converged on r²SCAN+rVV10's own forces, to 0.03 eV/Å unless a doubt says otherwise, by our optimiser, in which a learned potential only chooses the next point. Each energy is then a single point with a search for lower electronic states, magnetic ones included. The values in HSE06-D3(BJ), optB88-vdW, rev-vdW-DF2 and ωB97M-V are such single points on r²SCAN+rVV10's structures, and not those methods' own minima or saddles.", "search_for_poses": "The bound state is the lowest unreacted one that the searches for reactions met, so only places near the reacting sites were tried.", "search_for_reactions": "The sorts of reaction were chosen by rule, from the molecule's groups and the face's sites. Each was searched with the potential PET-MAD (PET-MAD-S 1.6, learned from r²SCAN without spin), with D3(BJ) added, from many docked starts at a few sites of each kind, by climbing from half-made bonds and by driving them. DFT followed the likeliest paths of the likeliest sorts, going by their tops and by how firmly their products are held. A product is its own path's, and a lower one may lie at another site. A saddle has a negative curvature in DFT, and was followed down on both sides. No barrier was searched for between the gas, the bound state and a path's own start. A lower path, or another reaction altogether, may exist.", "warnings": "The optimiser's points go through the program's interface for dynamics, which can warn of a trajectory's energy whenever the search jumps to an unrelated structure. A real change of electronic state at a given structure shows against its single point, and is then listed as a doubt.", "states": "All of these are r²SCAN+rVV10's, unless a key names another method. An atom's number is its place in the cell, and a bonded neighbour is any atom within about 1.3 times the sum of the covalent radii, which at a saddle can be a mere contact. Energies count from the surface before the step, with any arriving gas far away. An imaginary wavenumber is from DFT's curvature along a direction that the optimiser's model gave, so its size is a lower limit. A slab's gap and edges are those of the whole thin slab at its k-points, surface states and underside included, so they aren't the material's own. Where a molecule has no bound empty level, its LUMO is a state of its box. The dipole is the whole cell's, and is positive where its positive end is on top. Lists of vibrations hold the other atoms still, and so can give a smaller imaginary one. Positions are those of the molecule and the atoms that hold it, with the vacuum along +z."}, "known_errors": ["This method's transition states missed our check against measurements: r²SCAN+rVV10 put 18 of 19, mostly of small molecules on silicon and metals, lower against the gas than experiments do, and was off by 0.38 eV on average (76% of their mean size, or 3.7 decades in a rate at 250 °C), and rev-vdW-DF2 by 0.30 eV (59%). A second check judged r²SCAN+rVV10's mean errors by pass marks that we fixed beforehand. Its measurements are mostly of small molecules, and its desorptions mostly of weakly bound ones, near 200 K. The 55 free-energy barriers to desorption from metals were 22% off, mostly too high, which passes, but is no better than guessing one value for all (rev-vdW-DF2 was 30% off, mostly too low, and misses). Without Au and Ag r²SCAN+rVV10's error is 32%, which would miss. The 31 on bare oxides and graphite were 18% off, which passes (rev-vdW-DF2 was 29% off, and misses). The 20 prefactors of desorption were 1.5 decades off, mostly too high, which only just passes, but is no better than guessing one value for all. The 16 free-energy barriers to a first reaction on metals were 26% off, mostly too low, which misses (rev-vdW-DF2 was 26% off, mostly too low, and misses). The 14 free-energy barriers to a layer's decomposition on metals were 51% off, mostly too high, which misses, and is no better than guessing one value for all (rev-vdW-DF2 was 50% off, and misses). The worst was four times too high, in a perfect layer that left its fragments no free site, and 3 more layers gave no value. The 10 chances that a precursor reacts at a collision were 4.2 decades off, too high in 8, which misses, and is no better than guessing one value for all (rev-vdW-DF2 was 4.0 decades off, too high in 8, and misses). About half of those references are our estimates from the dose that saturates a face, whereas the calculation is for its best site. The 12 chances that H₂ or CH₄ reacts at a collision with a metal were 1.6 decades off, too high in 12, which passes (rev-vdW-DF2 was 1.0 decades off, too high in 10, and passes). The 43 full layers' densities were 27% off, which misses. On metals the outcome was right for 42 of 43 molecules that react on heating, and 18 of 27 that leave whole, which misses. Another 5 of its slowest cases hadn't ended. No rate was checked for a precursor of Mo, Ru or Hf, on a native oxide, or for any precursor on a layer.", "Outside the rates, energies are electronic ones, extrapolated to no smearing, with no zero-point, thermal or entropy terms and no spin–orbit coupling. They hold for this slab and coverage, and the slab's size wasn't varied for this case.", "The layer is one small, perfect patch, and its neighbours' rearranging adds noise to every energy. A molecule beside a gap, a step or an earlier loss may go much sooner. One that has made further bonds to the face or to its neighbours, which this layer leaves out, may go much later.", "These are calculated steps on ideal slabs, and no forecast of whether or where a film grows, even where the methods agree. A rule that we built on such steps called 22 of 50 published cases of selective deposition rightly (44%), where always saying “no selectivity” gets 25."], "doubts": ["This is one patch of 1.2 nm² of one glass, whose sites differ from each other and from other patches'.", "Some of these results are doubtful; see the notes after them."], "binding": {"value": {"quantity": "adsorption energy, which is negative where it binds. With its sign turned it's the barrier to desorption, if none lies in the way of adsorption", "eV": {"r²SCAN+rVV10": -0.73, "HSE06-D3(BJ)": -0.58, "optB88-vdW": -0.63, "rev-vdW-DF2": -0.56, "ωB97M-V": -0.72}, "agreement": "The slab's 5 methods with dispersion agree on the sign, and span 0.17 eV, or 23% of r²SCAN+rVV10's value."}, "held_by": "1 bond between its O and the face's Hf", "shortest_distances_Å": {"its O to the face's Hf": 2.42}, "states": {"the surface alone": {"bonded_neighbours_Å": {"Hf73": "O59 1.95, O63 2.05, O77 2.07, O76 2.09, O66 2.19, O67 2.22"}, "bader_charges_e": {"Hf73": 2.66}, "gap_eV": {"r²SCAN+rVV10": 4.3, "HSE06-D3(BJ)": 5.12}, "band_edges_from_the_vacuum_eV": {"r²SCAN+rVV10": {"highest_filled": -5.11, "lowest_empty": -0.81}, "HSE06-D3(BJ)": {"highest_filled": -5.78, "lowest_empty": -0.66}}, "dipole_e_Å": 0.82}, "the free molecule": {"bonded_neighbours_Å": {"O166": "H167 0.96, H168 0.96", "H167": "O166 0.96"}, "bader_charges_e": {"O166": -1.13, "H167": 0.57}, "homo_lumo_gap_eV": {"r²SCAN+rVV10": 7.22, "HSE06-D3(BJ)": 7.97}}, "the bound molecule": {"bonded_neighbours_Å": {"Hf73": "O59 2.00, O63 2.07, O76 2.08, O77 2.09, O66 2.21, O67 2.25, O166 2.42", "O166": "H168 0.97, H167 0.97, Hf73 2.42", "H167": "O166 0.97"}, "bader_charges_e": {"Hf73": 2.7, "O166": -1.2, "H167": 0.62, "sum over the atoms from the gas": 0.02}, "gap_eV": {"r²SCAN+rVV10": 4.27, "HSE06-D3(BJ)": 4.77}, "dipole_e_Å": 1.03}}, "vibrations": {"method": "r²SCAN+rVV10, harmonic, with imaginary wavenumbers written as negative", "moving_atoms": "H2O", "zero_point_energy_less_the_reactants_eV": 0.11, "wavenumbers_per_cm": [3752, 3664, 1609, 598, 581, 313, 252, 159, 139]}, "positions_Å": "O59 6.98 -0.36 13.54; O63 8.86 1.71 14.17; O66 6.57 1.89 15.16; O67 8.29 -2.03 14.86; Hf73 7.95 0.16 15.21; O76 9.98 -0.29 15.40; O77 6.46 -0.27 16.61; O166 8.61 1.63 17.03; H167 8.26 2.48 16.73; H168 9.57 1.76 17.12"}, "reactions": [{"sort": "the group's replacement by the co-reactant", "equation": "C₅H₁₃O₃Si* + H₂O → C₅H₁₄O₃Si + OH*", "reacting_bonds": {"where_the_path's_search_began": "at a Hf atom bonded to seven O, for the first molecule that was tried", "bonds_to_form": ["H167–O101", "O166–Hf55"], "bonds_to_break": ["O166–H167"], "bonds_free_to_break_or_stay": ["O141–Hf71", "O101–Hf55"]}, "outcome": "One saddle was found on the path.", "values": [{"quantity": "barrier, from the bound molecule to the highest saddle", "eV": {"r²SCAN+rVV10": 0.88, "HSE06-D3(BJ)": 0.87, "optB88-vdW": 0.83, "rev-vdW-DF2": 0.81, "ωB97M-V": 0.98}, "agreement": "The slab's 5 methods with dispersion span 0.17 eV, or 19% of r²SCAN+rVV10's value."}, {"quantity": "energy of the highest saddle, from the reactants apart", "eV": {"r²SCAN+rVV10": 0.15, "HSE06-D3(BJ)": 0.28, "optB88-vdW": 0.2, "rev-vdW-DF2": 0.24, "ωB97M-V": 0.27}, "agreement": "The slab's 5 methods with dispersion agree on the sign, and span 0.13 eV, or 87% of r²SCAN+rVV10's value."}, {"quantity": "reaction energy with all the products on the surface, from the reactants apart", "eV": {"r²SCAN+rVV10": -0.09, "HSE06-D3(BJ)": -0.03, "optB88-vdW": -0.08, "rev-vdW-DF2": -0.06, "ωB97M-V": 0.02}, "agreement": "The slab's 5 methods with dispersion lie on both sides of zero, and span 0.11 eV, about a value near zero."}, {"quantity": "reaction energy with the by-product in the gas, from the reactants apart", "eV": {"r²SCAN+rVV10": 0.92, "HSE06-D3(BJ)": 0.99, "optB88-vdW": 1.06, "rev-vdW-DF2": 0.76, "ωB97M-V": 1.02}, "agreement": "The slab's 5 methods with dispersion agree on the sign, and span 0.30 eV, or 33% of r²SCAN+rVV10's value."}, {"quantity": "desorption energy of the by-product, which includes the surface's relaxation afterwards, with no barrier searched for", "eV": {"r²SCAN+rVV10": 1.01, "HSE06-D3(BJ)": 1.02, "optB88-vdW": 1.14, "rev-vdW-DF2": 0.82, "ωB97M-V": 1.01}, "agreement": "The slab's 5 methods with dispersion agree on the sign, and span 0.32 eV, or 32% of r²SCAN+rVV10's value."}], "states": [{"state": "the path's start", "is": "a minimum", "energy_eV": -0.43, "lengths_Å": {"H167–O101": 1.81, "O166–Hf55": 4.13, "O166–H167": 0.98, "O141–Hf71": 2.53, "O101–Hf55": 2.11}}, {"state": "the saddle", "is": "a saddle", "energy_eV": 0.15, "lengths_Å": {"H167–O101": 1.15, "O166–Hf55": 2.21, "O166–H167": 1.22, "O141–Hf71": 2.71, "O101–Hf55": 2.84}, "angles_deg": {"O166–H167–O101": 160, "Hf55–O101–H167": 60, "H167–O166–Hf55": 87, "O101–Hf55–O166": 54}, "imaginary_wavenumber_per_cm": 97, "bonded_neighbours_Å": {"Hf55": "O70 2.08, O81 2.09, O72 2.15, O51 2.20, O94 2.21, O166 2.21, O96 2.23", "Hf71": "O56 2.03, O98 2.03, O80 2.06, O70 2.12, O67 2.22, O61 2.33, O141 2.71", "O101": "H167 1.15, Si124 1.60", "O141": "C140 1.44, Si124 1.66, Hf71 2.71", "O166": "H168 0.96, H167 1.22, Hf55 2.21", "H167": "O101 1.15, O166 1.22"}, "bader_charges_e": {"Hf55": 2.75, "Hf71": 2.73, "O101": -1.54, "O141": -1.42, "O166": -1.25, "H167": 0.64}, "gap_eV": {"r²SCAN+rVV10": 4.29, "HSE06-D3(BJ)": 4.94}, "dipole_e_Å": 0.91}, {"state": "the path's end", "is": "a minimum", "energy_eV": -0.09, "lengths_Å": {"H167–O101": 1.01, "O166–Hf55": 2.09, "O166–H167": 1.53, "O141–Hf71": 3.25, "O101–Hf55": 3.99}, "bonded_neighbours_Å": {"Hf55": "O70 2.06, O166 2.09, O81 2.10, O72 2.15, O96 2.19, O94 2.22, O51 2.22", "Hf71": "O98 2.02, O56 2.04, O80 2.04, O70 2.11, O67 2.20, O61 2.28", "O101": "H167 1.01, Si124 1.62", "O141": "C140 1.43, Si124 1.64", "O166": "H168 0.96, Hf55 2.09", "H167": "O101 1.01"}, "bader_charges_e": {"Hf55": 2.74, "Hf71": 2.72, "O101": -1.52, "O141": -1.41, "O166": -1.25, "H167": 0.65}, "gap_eV": {"r²SCAN+rVV10": 4.3, "HSE06-D3(BJ)": 5.11}, "dipole_e_Å": 0.8}, {"state": "the surface after the step", "is": "a minimum", "lengths_Å": {"O166–Hf55": 2.04}, "bonded_neighbours_Å": {"Hf55": "O166 2.04, O70 2.05, O96 2.10, O81 2.11, O72 2.22, O94 2.22, O51 2.34", "Hf71": "O98 1.99, O80 2.05, O56 2.06, O70 2.09, O67 2.17, O61 2.26", "O166": "H168 0.96, Hf55 2.04"}, "bader_charges_e": {"Hf55": 2.75, "Hf71": 2.71, "O166": -1.25}, "gap_eV": {"r²SCAN+rVV10": 4.25, "HSE06-D3(BJ)": 5.22}, "band_edges_from_the_vacuum_eV": {"r²SCAN+rVV10": {"highest_filled": -5.23, "lowest_empty": -0.97}, "HSE06-D3(BJ)": {"highest_filled": -5.92, "lowest_empty": -0.69}}, "dipole_e_Å": 0.71, "other_bonds_since_the_reactants": "Hf79–O162 formed"}, {"state": "the leaving gas", "is": "a molecule of SiC₅H₁₄O₃", "lengths_Å": {"H167–O101": 0.96}, "bonded_neighbours_Å": {"O101": "H167 0.96, Si124 1.64", "O141": "C140 1.42, Si124 1.63", "H167": "O101 0.96"}, "bader_charges_e": {"O101": -1.43, "O141": -1.42, "H167": 0.6}, "homo_lumo_gap_eV": {"r²SCAN+rVV10": 6.56, "HSE06-D3(BJ)": 7.05}}], "vibrations_at_its_top": {"method": "r²SCAN+rVV10, harmonic, with imaginary wavenumbers written as negative", "moving_atoms": "C5H17O4Si", "zero_point_energy_less_the_reactants_eV": 0.03, "wavenumbers_per_cm": [3808, 3555, 3529, 3173, 3098, 3089, 3088, 3076, 3063, 3062, 3039, 3028, 3018, 3004, 2990, 2979, 1550, 1499, 1498, 1495, 1494, 1490, 1486, 1479, 1476, 1465, 1438, 1394, 1362, 1347, 1337, 1229, 1221, 1212, 1201, 1182, 1179, 1141, 1075, 1057, 1047, 1041, 999, 973, 907, 896, 890, 809, 782, 769, 707, 688, 653, 643, 619, 584, 492, 431, 390, 381, 350, 319, 304, 286, 279, 262, 246, 208, 203, 193, 187, 170, 156, 149, 117, 104, 88, 78, 44, 29, -72]}, "positions_Å": {"the saddle": "O51 3.83 2.80 15.63; Hf55 4.13 4.60 16.86; O56 6.76 6.87 13.48; O61 8.24 4.67 14.81; O67 7.97 8.78 14.80; O70 5.81 5.38 15.91; Hf71 7.36 6.74 15.42; O72 5.43 3.02 17.53; O80 9.42 6.84 15.50; O81 3.16 5.08 15.07; O94 3.13 6.55 17.09; O96 2.19 3.61 17.34; O98 6.32 8.00 16.63; O101 5.66 6.22 18.62; Si124 7.13 5.92 19.16; C125 7.13 9.07 21.97; C126 7.07 8.34 20.64; C127 7.45 6.85 20.74; H128 6.85 10.12 21.86; H129 6.46 8.62 22.70; H130 8.14 9.04 22.39; H131 6.06 8.41 20.22; H132 7.72 8.84 19.92; H133 8.48 6.75 21.11; H134 6.82 6.37 21.50; C135 8.32 3.77 20.21; O136 7.24 4.29 19.43; H137 8.36 2.69 20.07; H138 8.16 3.98 21.27; H139 9.28 4.19 19.89; C140 9.26 7.28 18.19; O141 8.21 6.33 17.96; H142 8.98 8.23 17.75; H143 9.42 7.42 19.26; H144 10.17 6.90 17.74; O166 3.86 4.77 19.04; H167 4.81 5.56 19.02; H168 4.17 3.95 19.43", "the surface after the step": "O51 3.82 2.79 15.55; Hf55 4.25 4.72 16.81; O56 6.73 6.88 13.46; O61 8.30 4.69 14.81; O67 7.94 8.75 14.83; O70 5.89 5.39 15.78; Hf71 7.46 6.71 15.37; O72 5.53 3.04 17.46; O80 9.49 6.83 15.60; O81 3.21 5.13 15.01; O94 3.15 6.64 17.06; O96 2.48 3.80 17.47; O98 6.80 7.58 17.05; O166 5.00 5.59 18.50; H168 5.62 5.03 18.98"}}, {"sort": "the group's removal with the co-reactant", "equation": "C₅H₁₃O₂Si* + H₂O → C₅H₁₄O₃Si + H*", "reacting_bonds": {"where_the_path's_search_began": "with its hydrogen going to an O atom bonded to one Hf and one Si, for the first molecule that was tried", "bonds_to_form": ["Si124–O166", "H167–O101"], "bonds_to_break": ["O166–H167", "Si124–O101"], "bonds_free_to_break_or_stay": ["O141–Hf71"]}, "outcome": "Two saddles were found on the path.", "doubts": ["Some of these results are doubtful; see the notes after them."], "values": [{"quantity": "barrier, from the bound molecule to the highest saddle", "eV": {"r²SCAN+rVV10": 1.46, "HSE06-D3(BJ)": 1.47, "optB88-vdW": 1.5, "rev-vdW-DF2": 1.4, "ωB97M-V": 1.63}, "agreement": "The slab's 5 methods with dispersion span 0.23 eV, or 16% of r²SCAN+rVV10's value."}, {"quantity": "energy of the highest saddle, from the reactants apart", "eV": {"r²SCAN+rVV10": 0.73, "HSE06-D3(BJ)": 0.89, "optB88-vdW": 0.87, "rev-vdW-DF2": 0.84, "ωB97M-V": 0.91}, "agreement": "The slab's 5 methods with dispersion agree on the sign, and span 0.18 eV, or 25% of r²SCAN+rVV10's value."}, {"quantity": "reaction energy with all the products on the surface, from the reactants apart", "eV": {"r²SCAN+rVV10": -0.22, "HSE06-D3(BJ)": -0.11, "optB88-vdW": -0.17, "rev-vdW-DF2": -0.12, "ωB97M-V": -0.13}, "agreement": "The slab's 5 methods with dispersion agree on the sign, and span 0.11 eV, or 50% of r²SCAN+rVV10's value."}, {"quantity": "reaction energy with the by-product in the gas, from the reactants apart", "eV": {"r²SCAN+rVV10": 1.14, "HSE06-D3(BJ)": 1.2, "optB88-vdW": 1.27, "rev-vdW-DF2": 0.95, "ωB97M-V": 1.27}, "agreement": "The slab's 5 methods with dispersion agree on the sign, and span 0.32 eV, or 28% of r²SCAN+rVV10's value."}, {"quantity": "desorption energy of the by-product, which includes the surface's relaxation afterwards, with no barrier searched for", "eV": {"r²SCAN+rVV10": 1.36, "HSE06-D3(BJ)": 1.3, "optB88-vdW": 1.44, "rev-vdW-DF2": 1.07, "ωB97M-V": 1.41}, "agreement": "The slab's 5 methods with dispersion agree on the sign, and span 0.37 eV, or 27% of r²SCAN+rVV10's value."}], "states": [{"state": "saddle 1", "is": "a saddle", "energy_eV": 0.73, "lengths_Å": {"Si124–O166": 2.0, "H167–O101": 1.19, "O166–H167": 1.24, "Si124–O101": 1.69, "O141–Hf71": 2.42}, "angles_deg": {"H167–O166–Si124": 68, "O101–Si124–O166": 75, "O166–H167–O101": 135, "Si124–O101–H167": 82}, "imaginary_wavenumber_per_cm": 985, "bonded_neighbours_Å": {"Hf71": "O56 2.04, O98 2.06, O80 2.08, O70 2.09, O67 2.20, O61 2.36, O141 2.42", "O101": "H167 1.19, Si124 1.69, Hf55 2.17", "Si124": "O101 1.69, O136 1.70, O141 1.70, O166 2.00, C127 1.88", "O141": "C140 1.44, Si124 1.70, Hf71 2.42", "O166": "H168 0.96, H167 1.24, Si124 2.00", "H167": "O101 1.19, O166 1.24"}, "bader_charges_e": {"Hf71": 2.74, "O101": -1.48, "Si124": 3.21, "O141": -1.4, "O166": -1.29, "H167": 0.62}, "gap_eV": {"r²SCAN+rVV10": 4.31, "HSE06-D3(BJ)": 5.14}, "dipole_e_Å": 0.8}, {"state": "the path's end", "is": "a minimum", "energy_eV": -0.22, "lengths_Å": {"Si124–O166": 1.61, "H167–O101": 0.97, "O166–H167": 2.97, "Si124–O101": 3.54, "O141–Hf71": 2.63}, "bonded_neighbours_Å": {"Hf71": "O56 2.03, O98 2.05, O80 2.08, O70 2.11, O67 2.22, O61 2.31, O141 2.63", "O101": "H167 0.97, Hf55 2.06", "Si124": "O166 1.61, O136 1.65, O141 1.67, C127 1.86", "O141": "C140 1.44, Si124 1.67, Hf71 2.63", "O166": "H168 1.01, Si124 1.61", "H167": "O101 0.97"}, "bader_charges_e": {"Hf71": 2.73, "O101": -1.27, "Si124": 3.22, "O141": -1.4, "O166": -1.52, "H167": 0.58}, "gap_eV": {"r²SCAN+rVV10": 4.28, "HSE06-D3(BJ)": 5.33}, "dipole_e_Å": 0.67}, {"state": "the surface after the step", "is": "a minimum", "lengths_Å": {"H167–O101": 0.96}, "bonded_neighbours_Å": {"Hf71": "O98 2.02, O56 2.04, O80 2.06, O70 2.10, O67 2.17, O61 2.26", "O101": "H167 0.96, Hf55 2.02", "H167": "O101 0.96"}, "bader_charges_e": {"Hf71": 2.71, "O101": -1.26, "H167": 0.56}, "gap_eV": {"r²SCAN+rVV10": 4.26, "HSE06-D3(BJ)": 5.37}, "band_edges_from_the_vacuum_eV": {"r²SCAN+rVV10": {"highest_filled": -5.4, "lowest_empty": -1.14}, "HSE06-D3(BJ)": {"highest_filled": -6.1, "lowest_empty": -0.74}}, "dipole_e_Å": 0.61}], "notes_on_the_results": {"doubts": ["The path's start lies 0.54 eV above the adsorbed complex. No path up to it was converged, so a higher saddle may lie there."]}}], "rates": {"about": "Rates are by transition-state theory, from each named method's energies on r²SCAN+rVV10's structures, with a value for each temperature. The spread is the range of the methods' logarithms. rev-vdW-DF2 and optB88-vdW are close kin, so their agreement shows little. Gases are ideal, with their translation, rigid rotation, symmetry number and spin. Calculated vibrations are r²SCAN+rVV10's harmonic ones, of the whole molecule and of the surface's light atoms that it engages. A small imaginary one counts as real, and any under 50 cm⁻¹ is raised to that. Estimated vibrations come from a rule of ours, which turns a gas's rigid motions into soft vibrations and is fitted to calculated ones, so their prefactors are only typical ones. On 919 calculated states, most of them outside that fit, it misses the free energy's thermal part by 12% on average (about 13-fold in a rate at 280 °C), and by far more with bulky ligands, so it's shifted to match a like calculated state where there is one. Every site is taken to cover 0.2 nm², to match the calculated one, to ignore its neighbours and to trap each molecule that strikes it while it's empty. Desorption follows from that by detailed balance. “At once” marks a constant over kT/h, about 10¹³ s⁻¹, where this theory fails and no spread is given. A reaction's rate is how fast an unreacted site is converted for good, if that were its only reaction. A layer's group that leaves as a molecule counts as lost only once it's in the gas. The rate includes the wait for a molecule, so it can't exceed the collisions, and methods that all reach that limit may still differ on the barrier. Tunnelling, other conformers and a weakly bound molecule's free gliding are left out, so the spread isn't the whole error. These are single steps on an ideal face, and not rates of growth.", "celsius": [150, 250, 350, 450], "gas_pressure_Pa": 10, "log10_collisions_with_a_site_per_second": [4.8, 4.7, 4.7, 4.7], "the_whole_molecule": {"vibrations": "calculated", "entropy_of_adsorption_J_per_mol_K_at_250_C_and_1_bar": -144, "desorption": {"log10_prefactor_per_second_at_250_C": 16.0, "arrhenius_activation_energy_eV_at_250_C": {"r²SCAN+rVV10": 0.61, "rev-vdW-DF2": 0.44, "optB88-vdW": 0.51, "HSE06-D3(BJ)": 0.47, "ωB97M-V": 0.6}, "log10_rate_constant_per_second": {"r²SCAN+rVV10": [8.7, 10.1, 11.1, 11.7], "rev-vdW-DF2": [10.7, 11.8, 12.4, 12.9], "optB88-vdW": [9.9, 11.1, 11.9, 12.4], "HSE06-D3(BJ)": [10.5, 11.6, 12.3, 12.8], "ωB97M-V": [8.9, 10.3, 11.2, 11.8], "spread": [2.0, 1.7, 1.3, 1.2]}}, "log10_share_of_sites_taken_if_it_did_not_react": {"r²SCAN+rVV10": [-3.9, -5.4, -6.4, -7.1], "rev-vdW-DF2": [-5.9, -7.0, -7.7, -8.2], "optB88-vdW": [-5.1, -6.4, -7.2, -7.8], "HSE06-D3(BJ)": [-5.7, -6.8, -7.6, -8.1], "ωB97M-V": [-4.1, -5.5, -6.5, -7.2], "spread": [2.0, 1.6, 1.3, 1.1]}}, "reactions": [{"equation": "C₅H₁₃O₃Si* + H₂O → C₅H₁₄O₃Si + OH*", "vibrations": "calculated", "over_its_transition_state_from_the_bound_molecule": {"log10_prefactor_per_second_at_250_C": 11.9, "arrhenius_activation_energy_eV_at_250_C": {"r²SCAN+rVV10": 0.78, "rev-vdW-DF2": 0.7, "optB88-vdW": 0.73, "HSE06-D3(BJ)": 0.76, "ωB97M-V": 0.88}, "log10_rate_constant_per_second": {"r²SCAN+rVV10": [2.6, 4.3, 5.5, 6.4], "rev-vdW-DF2": [3.5, 5.1, 6.2, 7.0], "optB88-vdW": [3.2, 4.9, 6.0, 6.8], "HSE06-D3(BJ)": [2.8, 4.5, 5.7, 6.5], "ωB97M-V": [1.4, 3.4, 4.7, 5.7], "spread": [2.1, 1.7, 1.5, 1.3]}}, "log10_reverse_rate_constant_per_second": {"r²SCAN+rVV10": [9.8, 10.3, 10.5, 10.8], "rev-vdW-DF2": [9.1, 9.6, 10.0, 10.3], "optB88-vdW": [9.4, 9.9, 10.3, 10.5], "HSE06-D3(BJ)": [8.9, 9.5, 9.9, 10.2], "ωB97M-V": [9.8, 10.2, 10.5, 10.7], "spread": [0.9, 0.8, 0.6, 0.6]}, "desorption_of_its_by_product": {"log10_prefactor_per_second_at_250_C": 21.2, "arrhenius_activation_energy_eV_at_250_C": {"r²SCAN+rVV10": 0.91, "optB88-vdW": 1.03, "HSE06-D3(BJ)": 0.92, "ωB97M-V": 0.9}, "log10_rate_constant_per_second": {"r²SCAN+rVV10": [10.4, 12.4, "at once", "at once"], "rev-vdW-DF2": [12.6, "at once", "at once", "at once"], "optB88-vdW": [8.9, 11.2, 12.8, "at once"], "HSE06-D3(BJ)": [10.2, 12.3, "at once", "at once"], "ωB97M-V": [10.4, 12.5, "at once", "at once"], "spread": [3.7, null, null, null]}}, "log10_chance_that_a_colliding_molecule_reacts_before_it_leaves": {"r²SCAN+rVV10": [-6.3, -5.8, -5.5, -5.3], "rev-vdW-DF2": [-7.2, -6.7, -6.3, -5.9], "optB88-vdW": [-7.4, -6.3, -5.9, -5.6], "HSE06-D3(BJ)": [-7.7, -7.0, -6.6, -6.2], "ωB97M-V": [-7.6, -6.9, -6.4, -6.1], "spread": [1.4, 1.2, 1.1, 0.9]}, "log10_rate_per_site_per_second_if_it_were_the_only_reaction": {"r²SCAN+rVV10": [-1.5, -1.1, -0.8, -0.6], "rev-vdW-DF2": [-2.5, -1.9, -1.6, -1.3], "optB88-vdW": [-2.6, -1.5, -1.2, -1.0], "HSE06-D3(BJ)": [-2.9, -2.3, -1.9, -1.5], "ωB97M-V": [-2.8, -2.2, -1.7, -1.4], "spread": [1.4, 1.2, 1.1, 0.9]}}, {"equation": "C₅H₁₃O₂Si* + H₂O → C₅H₁₄O₃Si + H*", "vibrations": "calculated and estimated", "over_its_transition_state_from_the_bound_molecule": {"log10_prefactor_per_second_at_250_C": 11.9, "log10_rate_constant_per_second": {"r²SCAN+rVV10": [-4.3, -1.2, 0.9, 2.4], "rev-vdW-DF2": [-3.6, -0.7, 1.4, 2.8], "optB88-vdW": [-4.8, -1.6, 0.6, 2.1], "HSE06-D3(BJ)": [-4.4, -1.3, 0.8, 2.3], "ωB97M-V": [-6.3, -2.8, -0.5, 1.2], "spread": [2.7, 2.1, 1.9, 1.6]}}, "log10_rate_per_site_per_second_if_it_were_the_only_reaction": {"r²SCAN+rVV10": [-8.3, -6.6, -5.5, -4.7], "rev-vdW-DF2": [-9.6, -7.7, -6.4, -5.4], "optB88-vdW": [-9.9, -8.0, -6.6, -5.6], "HSE06-D3(BJ)": [-10.1, -8.1, -6.8, -5.8], "ωB97M-V": [-10.4, -8.4, -7.0, -5.9], "spread": [2.1, 1.8, 1.5, 1.2]}}]}, "notes_on_the_results": {"doubts": ["The layer is crowded, in that its weakest molecule gains 0.5 eV less than a lone one in r²SCAN+rVV10. Any one molecule's loss can relieve that, so a fast loss may only thin the layer."]}, "run_times": ["r²SCAN+rVV10 relaxation, with the learned potential PET-MAD choosing the steps, 10 runs (145 to 168 atoms): 94 to 361 s each on 16 vCPUs (AMD EPYC).", "r²SCAN+rVV10 single point, with a search for lower electronic states, 18 runs (145 to 168 atoms): 122 to 444 s each on 16 vCPUs (AMD EPYC, Intel Xeon).", "r²SCAN+rVV10 relaxation of a molecule in the DFT code, with the learned potential PET-MAD choosing the steps, 3 runs (3 to 23 atoms): 14 to 80 s each on 8 vCPUs (AMD EPYC, Intel Xeon).", "r²SCAN+rVV10 single point of a molecule in the DFT code, with a search for lower electronic states, 3 runs (3 to 23 atoms): 15 to 79 s each on 8 vCPUs (AMD EPYC).", "search for the step's paths with the learned potential PET-MAD and D3(BJ), 2 runs (168 atoms): 9,762 to 10,198 s each on 32 vCPUs (AMD EPYC).", "r²SCAN+rVV10 search for saddles and their ends in the DFT code, with the learned potential PET-MAD choosing the steps, 2 runs (168 atoms): 1,614 to 1,750 s each on 16 vCPUs (AMD EPYC).", "anneals by molecular dynamics, and relaxations with a learned potential, and not DFT, 2 runs (145 atoms): 61 to 77 s each on one shared H100.", "rev-vdW-DF2 single point of a molecule in the DFT code, with a search for lower electronic states, 3 runs (3 to 23 atoms): 9 to 40 s each on 8 vCPUs (AMD EPYC).", "optB88-vdW single point of a molecule in the DFT code, with a search for lower electronic states, 3 runs (3 to 23 atoms): 16 to 38 s each on 8 vCPUs (AMD EPYC).", "HSE06-D3(BJ) single point of a molecule in the DFT code, with a search for lower electronic states (3 atoms): 10 s on 8 vCPUs (AMD EPYC).", "ωB97M-V single point of a molecule in the DFT code, with a search for lower electronic states (3 atoms): 44 s on 8 vCPUs (AMD EPYC).", "HSE06-D3(BJ) single point of a molecule in the DFT code, with a search for lower electronic states, 2 runs (23 atoms): 9 to 12 s each on one H200.", "ωB97M-V single point of a molecule in the DFT code, with a search for lower electronic states, 2 runs (23 atoms): 13 s each on one H200.", "rev-vdW-DF2 single point, with a search for lower electronic states (165 atoms): 113 s on 16 vCPUs (AMD EPYC).", "optB88-vdW single point, with a search for lower electronic states (165 atoms): 102 s on 16 vCPUs (AMD EPYC).", "HSE06-D3(BJ) single point, with a search for lower electronic states (165 atoms): 20 s on one H200.", "ωB97M-V single point, with a search for lower electronic states (165 atoms): 45 s on one H200.", "rev-vdW-DF2 single points on 4 structures in the DFT code, with a search for lower electronic states (168 atoms): 346 s on 16 vCPUs (AMD EPYC).", "optB88-vdW single points on 4 structures in the DFT code, with a search for lower electronic states (168 atoms): 326 s on 16 vCPUs (AMD EPYC).", "HSE06-D3(BJ) single points on 4 structures in the DFT code, with a search for lower electronic states (168 atoms): 74 s on one H200.", "ωB97M-V single points on 4 structures in the DFT code, with a search for lower electronic states (168 atoms): 180 s on one H200.", "rev-vdW-DF2 single points on 5 structures in the DFT code, with a search for lower electronic states (168 atoms): 622 s on 16 vCPUs (Intel Xeon).", "optB88-vdW single points on 5 structures in the DFT code, with a search for lower electronic states (168 atoms): 404 s on 16 vCPUs (AMD EPYC).", "HSE06-D3(BJ) single points on 5 structures in the DFT code, with a search for lower electronic states (168 atoms): 91 s on one H200.", "ωB97M-V single points on 5 structures in the DFT code, with a search for lower electronic states (168 atoms): 223 s on one H200.", "r²SCAN+rVV10 force constants by finite differences in the DFT code, 10 runs (145 to 168 atoms): 255 to 1,740 s each on 16 vCPUs (AMD EPYC, Intel Xeon).", "r²SCAN+rVV10 force constants by finite differences in the DFT code, 2 runs (3 to 23 atoms): 57 to 1,069 s each on 8 vCPUs (AMD EPYC)."]}